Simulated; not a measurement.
{"material": "Zn0.67Mg0.33O with Sc on 4.17% of the cation sites and compensating vacancies on 2.08% of the cation sites, stress-free", "wanted": "its permittivity, stiffness and piezoelectric constants", "series": ["Zn0.67Mg0.33O with 2 X on cation sites and 1 cation vacancy, in a cell of 48 formula units, stress-free: the element X changes", "Zn0.67Mg0.33O with 2n Sc on cation sites and n cation vacancies, in a cell of 48 formula units, stress-free: the number n changes"], "method": "Plane-wave PAW DFT in our DFT code, at 0 K, in a neutral periodic cell of 48 formula units, Zn29Mg16Sc2O48, with a smooth cutoff centred at 570 eV (510 in HSE06). Structures were searched with the learned potential PET-MAD, and relaxed on the forces of r²SCAN+rVV10. The cations are in one fixed quasi-random arrangement. Vacancies and guest anions are on the lowest sites that a search of the stress-free phase found. The cell's a and c are relaxed, and it keeps its hexagonal shape. Values in r²SCAN, PBEsol, LDA and HSE06 are each relaxed again in that functional, on its own lattice. Gaps are between the last filled and the first empty level on four k-points that include Γ, after a search for lower electronic states. Optical permittivities and Born charges are by perturbation theory, on k-points that our DFT code refines. The ions' harmonic response, the stiffness and the Berry phases are by finite differences on a shifted 2×2×2 k-mesh, and in HSE06 on those four points.", "definitions": "Permittivities are relative and at fixed strain, stiffnesses are at fixed field, and piezoelectric constants are the proper ones. All are those of one domain, with no part from moving walls, hopping defects or a change of phase. Axis 3 is c, from a cation to the anion that it bonds along c, and the tensors are averaged about it. d33f = e33/C33 and e31f = e31 − e33·C13/C33 are a clamped film's, kt² = e33²/(e33² + ε₀·ε33·C33), and the sound speed is the longitudinal one at open circuit. The effective polar frequency is that at which one vibration with all the Born charges' strength would give the ions' part of the permittivity. The shifts are means along axis 3, for a field or a strain along it, and linearity is tested only there. Coordinations are Hoppe's effective ones.", "known_errors": ["Mean errors of r²SCAN+rVV10 against measurements at room temperature, with marks that were set beforehand: undoped wurtzites' stiffness, 5% on 15 values (mark 10%); undoped wurtzites' piezoelectric constants, 17% on 6 values (mark 20%); undoped wurtzites' static permittivity, 8% on 5 values (mark 15%); d33 in wurtzite alloys other than AlScN, 57% on 4 values (mark 30%), which misses; their gain in d33, 37% on 6 changes with doping (mark 50%); wurtzites' optical permittivity, 12% on 11 values (mark 10%) and 37% on 5 changes with doping (mark 50%), which misses.", "For ZnO and its alloys alone, the sizes were off by these amounts: static permittivity +12 to +18% (2 values); constants e +9 to +43% (3 values); constants d +71 to +122% (2 values); stiffness −19 to +14% (5 values); optical permittivity +13 to +20% (7 values).", "Most alloys' measured values are films' or resonators', and laboratories differ by up to about half, so that error may not all be the method's. Strained films, GaN's piezoelectric constants and hosts other than AlN, GaN and ZnO weren't checked against measurements.", "Against denser k-meshes, in three alloys, the semilocal permittivities, stiffnesses and e33 moved by 0.2% at most, and the shears' e by under 2%.", "In 8 polar cells VASP, along our DFT code's patterns of shifts, differed on average by 12.6% in the ions' part of ε33, 1.2% in e33 and 0.3% in C33.", "In 12 nitride alloys, the standard deviation between two or three quasi-random arrangements was 0 to 8% in e33, 1 to 12% in d33f and 0 to 5% in ε33."], "doubts": ["Some of these results are doubtful; see the notes after them."], "phases": {"wurtzite": {"static_permittivity_33": {"r²SCAN+rVV10": 9.94, "r²SCAN": 10.32, "PBEsol": 11.04, "LDA": 10.11, "HSE06": 10.93}, "static_permittivity_11": {"r²SCAN+rVV10": 7.25, "r²SCAN": 7.32, "PBEsol": 7.91, "LDA": 7.53, "HSE06": 7.06}, "optical_permittivity_33": {"r²SCAN+rVV10": 3.68, "r²SCAN": 3.65, "PBEsol": 4.1, "LDA": 4.02, "HSE06": 3.36}, "optical_permittivity_11": {"r²SCAN+rVV10": 3.61, "r²SCAN": 3.58, "PBEsol": 4.0, "LDA": 3.92, "HSE06": 3.3}, "e33_C_per_m2": {"r²SCAN+rVV10": 1.89, "r²SCAN": 1.93, "PBEsol": 1.9, "LDA": 1.87, "HSE06": 2.46}, "e31_C_per_m2": {"r²SCAN+rVV10": -0.58, "r²SCAN": -0.53, "PBEsol": -0.52, "LDA": -0.58, "HSE06": -0.39}, "e15_C_per_m2": {"r²SCAN+rVV10": -0.42, "r²SCAN": -0.4, "PBEsol": -0.4, "LDA": -0.43, "HSE06": -0.37}, "d33_pm_per_V": {"r²SCAN+rVV10": 25.5, "r²SCAN": 24.7, "PBEsol": 25.2, "LDA": 23.8, "HSE06": 38.1}, "d31_pm_per_V": {"r²SCAN+rVV10": -10.1, "r²SCAN": -9.4, "PBEsol": -9.7, "LDA": -9.5, "HSE06": -12.1}, "d15_pm_per_V": {"r²SCAN+rVV10": -9.5, "r²SCAN": -9.0, "PBEsol": -9.9, "LDA": -10.1, "HSE06": -7.9}, "d33f_pm_per_V": {"r²SCAN+rVV10": 12.15, "r²SCAN": 12.57, "PBEsol": 12.75, "LDA": 11.38, "HSE06": 20.5}, "e31f_C_per_m2": {"r²SCAN+rVV10": -1.84, "r²SCAN": -1.77, "PBEsol": -1.74, "LDA": -1.8, "HSE06": -2.19}, "thickness_coupling_kt2_percent": {"r²SCAN+rVV10": 20.7, "r²SCAN": 21.0, "PBEsol": 19.9, "LDA": 19.2, "HSE06": 34.3}, "C33_GPa": {"r²SCAN+rVV10": 156, "r²SCAN": 154, "PBEsol": 149, "LDA": 165, "HSE06": 120}, "C11_GPa": {"r²SCAN+rVV10": 198, "r²SCAN": 197, "PBEsol": 188, "LDA": 203, "HSE06": 199}, "C12_GPa": {"r²SCAN+rVV10": 122, "r²SCAN": 117, "PBEsol": 113, "LDA": 125, "HSE06": 111}, "C13_GPa": {"r²SCAN+rVV10": 104, "r²SCAN": 99, "PBEsol": 95, "LDA": 107, "HSE06": 88}, "C44_GPa": {"r²SCAN+rVV10": 44, "r²SCAN": 45, "PBEsol": 41, "LDA": 43, "HSE06": 47}, "sound_speed_along_c_km_per_s": {"r²SCAN+rVV10": 6.52, "r²SCAN": 6.51, "PBEsol": 6.37, "LDA": 6.54, "HSE06": 6.34}, "gap_eV": {"r²SCAN+rVV10": 1.91, "r²SCAN": 1.92, "PBEsol": 1.34, "LDA": 1.5, "HSE06": 3.0}, "lattice_constants_A": {"r²SCAN+rVV10": [3.27, 5.072], "r²SCAN": [3.277, 5.096], "PBEsol": [3.274, 5.099], "LDA": [3.235, 5.033], "HSE06": [3.282, 5.119]}, "what_explains_them_in_r²SCAN+rVV10": {"c_over_a": 1.551, "mean_u": 0.3949, "least_and_most_buckling_of_a_column_A": [0.13, 0.57], "volume_per_cation_site_A3": 23.49, "density_g_per_cm3": 4.629, "by_element": {"Zn": {"coordination": 4.0, "bond_A": 1.97, "bader_charge_e": 1.28, "born_charge_11_33_e": [2.01, 2.05], "shift_against_O_pm_per_MV_per_cm": 0.34, "shift_against_O_pm_per_percent_of_strain": 1.48}, "Mg": {"coordination": 4.0, "bond_A": 1.966, "bader_charge_e": 1.74, "born_charge_11_33_e": [1.89, 1.98], "shift_against_O_pm_per_MV_per_cm": 0.36, "shift_against_O_pm_per_percent_of_strain": 1.68}, "Sc": {"coordination": 4.1, "bond_A": 2.013, "bader_charge_e": 2.04, "born_charge_11_33_e": [3.13, 3.5], "shift_against_O_pm_per_MV_per_cm": 1.03, "shift_against_O_pm_per_percent_of_strain": 3.16}, "O": {"coordination": 3.9, "bond_A": 1.97, "bader_charge_e": -1.44, "born_charge_11_33_e": [-1.98, -2.05]}}, "vacancies'_and_guest_anions'_sites": [{"what": "cation vacancy", "bonded_sites": ["O", "O", "O", "O"], "nearest_dopant_A": 3.2}], "effective_polar_frequency_11_33_per_cm": [445, 352], "ions'_part_of_the_permittivity_33": {"linear": 6.26, "between fields of ±1 MV/cm": 6.26}, "with_the_ions_clamped": {"e33_C_per_m2": -0.43, "C33_GPa": 275}, "ions'_part_of_e33_C_per_m2": {"linear": 2.32, "between strains of ±0.5%": 2.33}}}}, "changes": {"from": "ZnO with Mg on 33.3% of the cation sites, stress-free", "the wurtzite phase's static permittivity along c": {"r²SCAN+rVV10": 1.72, "r²SCAN": 2.0, "PBEsol": 2.02, "LDA": 1.62, "HSE06": 2.87, "methods_agree_on_the_sign": "yes"}, "the wurtzite phase's e33, in C/m²": {"r²SCAN+rVV10": 0.44, "r²SCAN": 0.54, "PBEsol": 0.52, "LDA": 0.42, "HSE06": 1.15, "methods_agree_on_the_sign": "yes"}, "the wurtzite phase's d33 with its plane clamped, in pm/V": {"r²SCAN+rVV10": 4.8, "r²SCAN": 5.53, "PBEsol": 5.49, "LDA": 4.36, "HSE06": 13.85, "methods_agree_on_the_sign": "yes"}, "the wurtzite phase's thickness coupling kt², in %": {"r²SCAN+rVV10": 7.9, "r²SCAN": 9.3, "PBEsol": 8.7, "LDA": 7.3, "HSE06": 23.4, "methods_agree_on_the_sign": "yes"}, "the wurtzite phase's C33, in GPa": {"r²SCAN+rVV10": -41, "r²SCAN": -43, "PBEsol": -41, "LDA": -41, "HSE06": -78, "methods_agree_on_the_sign": "yes"}}, "r²SCAN+rVV10_structure_of_the_wurtzite_phase": {"cell_A": [[9.81, 0.0, 0.0], [0.0, 11.328, 0.0], [0.0, 0.0, 10.144]], "fractional_positions": {"Zn": "0.9994 0.9996 0.0004; 0.1710 0.2458 0.9989; 0.0005 0.1642 0.2476; 0.0012 0.9964 0.4992; 0.1623 0.2557 0.4983; 0.0041 0.1633 0.7535; 0.1761 0.4149 0.7519; 0.1684 0.9192 0.2539; 0.0029 0.6736 0.7597; 0.1687 0.9183 0.7519; 0.3334 0.1682 0.2579; 0.5009 0.4171 0.2514; 0.4990 0.2520 0.5013; 0.3375 0.5013 0.0034; 0.4986 0.7505 0.0009; 0.5012 0.9176 0.2512; 0.4980 0.7493 0.5015; 0.4982 0.9160 0.7535; 0.8317 0.2534 0.0021; 0.6656 0.1674 0.2495; 0.6631 0.9980 0.5032; 0.8321 0.2379 0.4960; 0.6648 0.1665 0.7546; 0.6711 0.4949 0.0042; 0.8300 0.9184 0.2553; 0.6590 0.5041 0.4956; 0.8326 0.7474 0.5043; 0.6636 0.6700 0.7557; 0.8338 0.9194 0.7494", "Mg": "0.1663 0.4123 0.2456; 0.9973 0.4948 0.9770; 0.1707 0.7533 0.9978; 0.1625 0.7489 0.5031; 0.3335 0.0025 0.0020; 0.4988 0.2522 0.0009; 0.3335 0.9988 0.5013; 0.3344 0.1671 0.7466; 0.4995 0.4191 0.7516; 0.3372 0.6680 0.2541; 0.3250 0.4977 0.4981; 0.3334 0.6652 0.7495; 0.6675 0.0014 0.9994; 0.8390 0.4144 0.2759; 0.8299 0.7537 0.9955; 0.6633 0.6668 0.2479", "Sc": "0.9985 0.6649 0.2403; 0.8410 0.4188 0.7067", "O": "0.9988 0.9959 0.1961; 0.1673 0.2447 0.1928; 0.0005 0.1616 0.4433; 0.1755 0.4098 0.4333; 0.0015 0.9983 0.6950; 0.1663 0.2493 0.6964; 0.9986 0.1668 0.9481; 0.1734 0.4135 0.9517; 0.9953 0.4942 0.1852; 0.1720 0.7507 0.1931; 0.9969 0.6853 0.4290; 0.1692 0.9151 0.4475; 0.0081 0.5049 0.7426; 0.1677 0.7511 0.6981; 0.0001 0.6707 0.9628; 0.1683 0.9189 0.9470; 0.3342 0.0013 0.1963; 0.4986 0.2508 0.1947; 0.3337 0.1644 0.4521; 0.4962 0.4179 0.4468; 0.3344 0.0005 0.6951; 0.5017 0.2529 0.6983; 0.3376 0.1655 0.9405; 0.5021 0.4176 0.9452; 0.3342 0.5029 0.1979; 0.4995 0.7508 0.1960; 0.3301 0.6669 0.4478; 0.4983 0.9152 0.4460; 0.3363 0.5010 0.6929; 0.4988 0.7504 0.6969; 0.3332 0.6675 0.9432; 0.4999 0.9177 0.9485; 0.6667 0.0007 0.1932; 0.8338 0.2529 0.1997; 0.6614 0.1628 0.4446; 0.8230 0.4092 0.4756; 0.6648 0.0000 0.6989; 0.8355 0.2409 0.6950; 0.6652 0.1676 0.9492; 0.8267 0.4121 0.9233; 0.6748 0.4979 0.2022; 0.8274 0.7520 0.1903; 0.6652 0.6692 0.4419; 0.8301 0.9166 0.4492; 0.6626 0.5057 0.6952; 0.8335 0.7495 0.7012; 0.6661 0.6647 0.9508; 0.8322 0.9186 0.9443"}}, "notes_on_the_results": {"doubts": ["The methods disagree widely on the wurtzite phase's d33 with its plane clamped, in pm/V: from 11.38 to 20.5."]}, "run_times": ["one phase's search with PET-MAD, and its r²SCAN+rVV10 relaxations in our DFT code, 2 runs (95 atoms): 416 to 498 s each on 8 vCPUs (Intel Xeon).", "r²SCAN+rVV10 relaxations and responses to fields and strains, for 1 phase, in our DFT code (95 atoms): 112 s on one H100.", "the phases relaxed again in r²SCAN, in our DFT code, with steps from PET-MAD (95 atoms): 51 s on 8 vCPUs (Intel Xeon).", "r²SCAN relaxations and responses to fields and strains, for 1 phase, in our DFT code (95 atoms): 75 s on one H100.", "the phases relaxed again in PBEsol, in our DFT code, with steps from PET-MAD (95 atoms): 95 s on 8 vCPUs (Intel Xeon).", "PBEsol relaxations and responses to fields and strains, for 1 phase, in our DFT code (95 atoms): 69 s on one H100.", "the phases relaxed again in LDA, in our DFT code, with steps from PET-MAD (95 atoms): 55 s on 8 vCPUs (Intel Xeon).", "LDA relaxations and responses to fields and strains, for 1 phase, in our DFT code (95 atoms): 62 s on one H100.", "HSE06 relaxations and responses to fields and strains, for 1 phase, in our DFT code (95 atoms): 250 s on one H100."]}